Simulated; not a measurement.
{"material": "amorphous As₂₃Se₇₇", "nominal_atomic_percent": {"As": 23.0, "Se": 77.0}, "how_its_cells_were_made": "A learned potential (a NEP) cooled 6 melts of about 100 atoms (starting temperature 1200 K) at 0.7 K/ps, under 0.3 GPa, and another, PET-MAD, annealed them. VASP, in r²SCAN+rVV10 without spin, then relaxed each glass's atoms and volume at 0 K. The melts were cooled under a load, which was chosen to bring six trial glasses near their measured densities. So fast a quench leaves more disorder than a real glass has, and the composition may really crystallise or unmix.", "cell": "Number 3 of 6. One cell's values scatter about the glass's.", "atoms_in_the_cell": {"As": 22, "Se": 75}, "structure": {"method": "A learned potential's quench, last relaxed in r²SCAN+rVV10 by our DFT code.", "cubic_cell_side_angstrom": 14.318, "positions_angstrom": {"As": [[11.62, 2.64, 7.42], [9.43, 5.31, 9.03], [6.89, 3.37, 7.35], [4.81, 13.75, 11.31], [6.94, 0.02, 8.94], [9.24, 10.57, 0.01], [2.11, 10.05, 5.31], [0.83, 6.41, 1.61], [12.39, 5.9, 4.14], [13.98, 9.75, 7.06], [1.77, 4.32, 11.32], [11.46, 6.21, 7.82], [5.5, 8.99, 11.86], [4.42, 2.63, 14.1], [6.97, 2.25, 11.66], [1.45, 1.25, 13.31], [10.52, 10.6, 3.6], [11.73, 13.07, 6.12], [6.07, 11.4, 7.31], [6.33, 7.3, 9.02], [6.17, 0.45, 2.69], [11.69, 4.18, 11.65]], "Se": [[0.01, 6.02, 11.44], [4.66, 1.82, 10.89], [1.39, 3.67, 13.56], [11.13, 7.22, 2.55], [12.3, 7.73, 9.52], [7.83, 13.0, 2.32], [4.55, 6.23, 0.45], [4.51, 10.09, 4.85], [2.5, 11.72, 7.05], [2.33, 12.26, 13.64], [4.39, 13.44, 13.74], [1.3, 7.96, 11.25], [13.9, 12.16, 4.16], [11.5, 13.74, 1.58], [11.72, 13.17, 13.51], [7.63, 2.01, 3.89], [12.16, 9.45, 13.15], [2.63, 8.04, 6.58], [9.9, 11.57, 5.75], [0.3, 6.8, 3.94], [3.33, 3.18, 7.9], [11.02, 13.64, 8.36], [2.43, 4.31, 5.89], [9.91, 3.89, 0.59], [5.98, 3.16, 5.12], [10.82, 0.54, 4.78], [0.88, 1.18, 6.29], [0.4, 1.16, 1.18], [4.3, 3.32, 2.09], [8.03, 12.25, 8.52], [4.94, 9.16, 1.42], [8.06, 0.18, 11.09], [8.36, 8.31, 0.24], [2.3, 8.33, 13.38], [0.97, 2.26, 10.25], [7.01, 7.14, 11.3], [5.75, 5.2, 2.16], [7.21, 11.71, 13.73], [13.01, 5.62, 0.81], [13.11, 4.44, 7.98], [8.26, 8.65, 8.38], [6.92, 10.89, 11.53], [9.36, 0.25, 1.3], [10.12, 3.2, 10.06], [8.34, 1.49, 7.63], [4.71, 9.01, 9.56], [7.27, 9.42, 6.4], [13.88, 1.15, 11.79], [10.4, 6.08, 12.35], [11.83, 9.6, 8.17], [1.91, 14.04, 2.29], [12.73, 4.08, 2.58], [0.4, 11.73, 8.21], [0.63, 8.66, 0.7], [3.01, 0.94, 7.36], [8.56, 4.9, 13.33], [2.67, 13.21, 10.35], [13.29, 11.58, 13.01], [12.8, 0.86, 8.59], [8.83, 4.7, 6.76], [7.1, 8.48, 2.18], [0.96, 11.93, 2.19], [6.65, 13.25, 5.88], [11.26, 2.58, 13.46], [12.51, 2.16, 5.13], [12.86, 10.07, 3.99], [1.93, 2.47, 4.59], [4.84, 13.82, 4.47], [9.89, 8.36, 4.28], [10.11, 9.98, 12.16], [5.02, 4.75, 13.02], [0.68, 7.77, 8.02], [4.76, 11.1, 2.73], [6.69, 1.67, 14.0], [2.59, 11.19, 11.57]]}}, "density": {"method": "The volume that VASP's r²SCAN+rVV10 gave after the learned potential's quench.", "known_error": "It was about 4% under the measured density in 32 chalcogenide glasses and films.", "g_per_cm3": 4.28}, "thermal_conductivity": {"method": "Calculated by the harmonic theory of Allen and Feldman, in r²SCAN+rVV10 without spin, by our plane-wave PAW DFT code. That relaxed the cell's atoms again at its volume, to 0.003 eV/Å, and found its force constants by perturbation theory, at 300 eV and Γ. They were interpolated to 4×4×4 wavevectors, with the long-ranged forces of the Born charges. A mode's diffusivity sums its couplings to the others by the heat flux, and we gave that sum's delta function a Gaussian's standard deviation of 0.38 meV, which is four spacings of the lower half of the modes. The modes have Bose–Einstein statistics, and the structure is frozen at every temperature. Anharmonicity, the long free paths of sound waves, any electrons' heat and a film's interfaces are left out.", "known_error": "It usually reads low, and it failed its check on changes. For about 35 chalcogenide glasses and films at room temperature, it gave a median of about 0.75 of the measured value, and 0.6 to 1.15 for eight in ten. Most bulk selenides read about 0.7, as did Ge₂Sb₂Te₅, the best-measured film, while one laboratory's films and two Te-rich glasses mostly read high. It followed the changes among bulk Ge–Ga–Se glasses, but among like tellurides it did worse than assuming none. Other temperatures are unchecked, and many such glasses soften or crystallise below 600 K.", "at_300_k_w_per_m_k": 0.126, "along_x_y_and_z_at_300_k_w_per_m_k": [0.122, 0.129, 0.128], "by_temperature_w_per_m_k": {"100 K": 0.116, "150 K": 0.121, "200 K": 0.124, "250 K": 0.125, "300 K": 0.126, "400 K": 0.127, "500 K": 0.127, "600 K": 0.128}}, "dielectric_response": {"method": "Perturbation theory in r²SCAN+rVV10 by our DFT code, on one shifted k-point, with the ions' part from the harmonic modes at Γ. One soft mode can dominate that part in a cell.", "known_error": "These weren't checked against measurements, and defect levels in a quenched cell's gap can inflate them. In 99 chalcogenide cells the electronic constant was a median 6% above that of a method in VASP, and the static one 9%.", "electronic_dielectric_constant": 7.47, "static_dielectric_constant": 9.66, "mean_born_charges_e": {"As": 1.52, "Se": -0.45}}, "run_times": ["r²SCAN+rVV10 relaxation, perturbation theory with a field and Allen–Feldman sums in our DFT code (97 atoms): 1,145 s on 16 vCPUs (AMD EPYC)."]}